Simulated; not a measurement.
{"formula": "Cd4BeSe5", "space_group": "I-4", "property": "self-trapping of a carrier as a small polaron", "of": {"carrier": "hole"}, "method": {"name": "r²SCAN+rVV10 supercell at one k-point, searched from several distortions in PBEsol, with the carrier's self-interaction avoided by taking its energy from an orbital of the distorted, neutral cell and its forces from a run with a twentieth of it", "program": "VASP 6.6.1, with our DFT code for the permittivities", "known_error": "In 34 cases in oxides and halides, of which only three were free holes, it agreed with measurement on whether a carrier traps itself."}, "notes": ["The remaining notes are on the crystal's structure and ground state.", "The gap in r²SCAN+rVV10 is typically 20 to 30% too narrow, by our tests."], "caution": "Some of these results are doubtful; see the notes after them.", "values": {"trapping_energy_eV": 0.0}, "structure": {"cell": {"a": 9.291, "c": 5.929}, "sites": [["Cd", "8g", 0.1036, 0.2903, 0.4995], ["Be", "2a", 0, 0, 0], ["Se", "2c", 0, 0.5, 0.25], ["Se", "8g", 0.085, 0.8198, 0.7844]], "relaxed_in": "r²SCAN+rVV10", "starting_structure": "a calculated one, made by putting other elements into a structure from the Materials Project or the Crystallography Open Database and relaxing it with the learned potential PET-OMat"}, "ground_state": {"method": "r²SCAN+rVV10", "program": "our DFT code", "energy_above_hull_meV_per_atom": 15, "magnetic_order": "none"}, "notes_on_the_results": {"notes": ["The supercell has 50 atoms, and its images lie 11.0 Å apart. In that cell, at one mean-value k-point, away from Γ, VASP relaxed four starting distortions with PBEsol, in which none bound the hole, and then the likeliest of them with r²SCAN+rVV10. In r²SCAN+rVV10, at that k-point, the undistorted cell's highest filled orbital is 82% on Se and 17% on Cd, counting only what lies within spheres about the atoms.", "No self-trapped hole was found. From the likeliest starting structure it spread too far to count as localised in both functionals, even when the forces that it exerts on the atoms were artificially increased. So the trapping energy is given as 0. A large polaron, wider than the cell, isn't ruled out.", "A starting distortion around a single atom was calculated for Se, and for no other element. The valence-band top is mixed with Cd's 4d levels, which r²SCAN+rVV10 puts too high. That favours a free hole, so a hole that would trap itself may have been missed."]}, "run_times": {"this_property": ["Our DFT code, r²SCAN single point, 2 runs (10 atoms): 8 s (32 k-points) and 23 s (160 k-points) on 4 vCPUs (AMD EPYC).", "Our DFT code, r²SCAN single point with band energies, 2 runs (10 atoms, 32 k-points): 9 s (bands at 3 k-points) and 19 s (bands at 42 k-points) on 4 vCPUs (AMD EPYC).", "Our DFT code, r²SCAN DFPT Γ-point phonons, permittivity and Born charges with their ground state (10 atoms, 81 k-points, 192-point k-mesh for the density and further k-points of its own for the field's response): 1.8 min on 16 vCPUs (AMD EPYC).", "pydefect, finite-size charge corrections: 3 s on 4 vCPUs (Intel Xeon)."]}}